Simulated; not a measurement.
{"formula": "MgGeTeO6", "space_group": "P-31c", "property": "point defect", "of": {"defect": "N on O's site"}, "method": {"name": "DD-RSH-CAM supercell at one k-point, with the atoms held where r²SCAN left them after a search in PBEsol, and corrected for its size", "program": "VASP 6.6.1, with our DFT code for the band gap and the permittivities, and pydefect 0.10.1 for the correction", "known_error": "Four deep acceptors' levels were 0.4 to 1.2 eV deeper than measured."}, "notes": ["Charges from +3 to −1 were calculated, in a supercell of 72 atoms whose images lie 9.9 Å apart. There, at one mean-value k-point, away from Γ, VASP relaxed 15 defect structures with PBEsol, and then, with r²SCAN, the best at each charge that the defect held. A relaxation stops, often at its first step in the second functional, once it is predicted to gain under 4 meV more in the first or 8 meV in the second, and that gain is counted. One that runs out of steps may have up to 50 meV left. The size correction (after Kumagai and Oba) uses a static permittivity of 7.8 to 10.6 by axis.", "In our tests on nine oxides of Zn, Cd or main-group metals, DD-RSH-CAM's gap was always wider than the measured one, by 0.7 eV on average. So this gap may be too wide, and levels may lie nearer one edge or both than is given.", "The remaining notes are on the crystal's structure and ground state.", "The gap in r²SCAN is typically 20 to 30% too narrow, by our tests."], "caution": "Some of these results are doubtful; see the notes after them.", "structure": {"cell": {"a": 4.969, "c": 9.096}, "sites": [["Mg", "2b", 0, 0, 0], ["Ge", "2c", "1/3", "2/3", 0.25], ["Te", "2d", "2/3", "1/3", 0.25], ["O", "12i", 0.0045, 0.359, 0.1354]], "relaxed_in": "r²SCAN", "starting_structure": "a calculated one from the Alexandria database"}, "values": {"host_band_gap_eV": 6.58, "stable_charges": null, "transition_levels": [{"charges": "+3/+2", "above_valence_band_eV": 2.23, "below_conduction_band_eV": 4.36}, {"charges": "+2/0", "above_valence_band_eV": null, "below_conduction_band_eV": null}, {"charges": "0/-1", "above_valence_band_eV": 4.54, "below_conduction_band_eV": 2.05}]}, "ground_state": {"method": "r²SCAN", "program": "our DFT code", "energy_above_hull_meV_per_atom": 0, "magnetic_order": "none"}, "notes_on_the_results": {"notes": ["VASP then ran DD-RSH-CAM on five of the defect's structures and on the perfect cell, with the atoms held. Those are the states that were stable in r²SCAN or might become so, and the hybrid hasn't tested any other charge. The valence-band top is the perfect cell's highest level, moved by r²SCAN's step from its k-point to the true top, and the gap of 6.6 eV is DD-RSH-CAM's by our DFT code. These values leave out spin–orbit coupling, which hardly changes the ground state's gap. DD-RSH-CAM's share of exact exchange falls from 100% at short range to 29% at long range, which is the inverse of the crystal's electronic permittivity, and is half way between at 0.3 Å.", "The study in r²SCAN has these doubts. The closed shell at a charge of +1 came out unstable beside a stable open one, from whose structure it wasn't started. So a lower form or spin of it may have been missed, and its energy and levels aren't settled. The hybrid ran only on its structures, so a level beside a charge of +1 isn't settled here either.", "As the Fermi level rises through the gap, the defect's charge seems to go from +3 to +2, then 0, then −1. (+3/+2) lies 2.23 eV above the valence-band top and 4.36 eV below the conduction-band bottom. (+2/0) isn't settled, and came out 2.65 eV above the valence-band top and 3.94 eV below the conduction-band bottom. It takes more than one electron at once (negative U), and there the charge +1 lies 0.36 eV higher. (0/−1) lies 4.54 eV above the valence-band top and 2.05 eV below the conduction-band bottom.", "Counting from the valence-band top, the study from r²SCAN's energies, in HSE06's gap of 4.7 eV, has (+3/+2) at 1.02 eV; (+2/0) at 1.45 eV; (0/−1) at 3.17 eV. That puts (+3/+2) 3.71 eV, (+2/0) 3.28 eV and (0/−1) 1.56 eV below HSE06's conduction-band bottom. Not all of that study's levels are settled.", "At a charge of −1, it has 1 Ge at 1.85 Å, 1 Te at 1.90 Å and 1 Mg at 2.08 Å, where O had 1 Ge at 1.90 Å, 1 Te at 1.93 Å and 1 Mg at 2.16 Å. At a charge of 0, with one unpaired electron and 79% of the atoms' spin on one N, it has 1 Ge at 1.93 Å, 1 Te at 1.99 Å and 1 Mg at 2.16 Å, where O had 1 Ge at 1.90 Å, 1 Te at 1.93 Å and 1 Mg at 2.16 Å. At a charge of +2, with one unpaired electron and 83% of the atoms' spin on one N and one O, it has 1 O at 1.33 Å and 1 Mg at 2.27 Å, where O had 1 Ge at 1.90 Å, 1 Te at 1.93 Å and 1 Mg at 2.16 Å (of which 1 Ge is now 2.47 Å away and 1 Te is now 2.22 Å away), and lies 0.7 Å off the site, and one O atom has moved 0.9 Å towards the defect's site. At a charge of +3, it has 1 O at 1.23 Å and 1 Mg at 2.25 Å, where O had 1 Ge at 1.90 Å, 1 Te at 1.93 Å and 1 Mg at 2.16 Å (of which 1 Ge is now 2.80 Å away and 1 Te is now 2.32 Å away), and lies 0.8 Å off the site, and one O atom has moved 1.0 Å towards the defect's site.", "At a charge of +3, DD-RSH-CAM leaves a force of 2.9 eV/Å, net of any in the perfect cell, on an atom, so that state might gain up to some tenths of an eV by relaxing.", "No charge more positive than +3 was calculated, though it may reach one, so a level may be missing. Only the nearest neighbours are listed, so longer bonds may be left out."]}, "run_times": {"this_property": ["Our DFT code, r²SCAN DFPT permittivity and Born charges with their ground state (18 atoms, 75 k-points, further k-points of its own for the field's response): 13 s on 16 vCPUs (AMD EPYC).", "Our DFT code, RPA@r²SCAN dielectric matrix at one q-point with its ground state (18 atoms, 4 k-points, 811 empty bands, 150 eV screening cutoff): 14 s on 16 vCPUs (AMD EPYC).", "Our DFT code, DD-RSH-CAM single point (18 atoms, 32 k-points): 18 s on 16 vCPUs (AMD EPYC).", "Our DFT code, DD-RSH-CAM's screened stand-in single point with band energies (18 atoms, 32 k-points, bands at 3 k-points): 44 s on 16 vCPUs (AMD EPYC).", "Our DFT code, r²SCAN single point (18 atoms, 75 k-points): 8 s on 4 vCPUs (Intel Xeon Platinum 8488C).", "Our DFT code, HSE06 single point with band energies (18 atoms, 32 k-points, bands at 3 k-points): 45 s on 16 vCPUs (Intel Xeon Platinum 8488C).", "Our DFT code, r²SCAN single point with band energies (18 atoms, 144 k-points, bands at 4 k-points): 15 s on 4 vCPUs (Intel Xeon 6975P-C).", "Our DFT code, r²SCAN DFPT Γ-point phonons, permittivity and Born charges with their ground state (18 atoms, 75 k-points, further k-points of its own for the field's response): 29 s on 16 vCPUs (AMD EPYC).", "pydefect, finite-size charge corrections, 20 runs: 2 to 3 s each on 4 vCPUs, summing to 44 s.", "Its runs, timed or not, include those on the perfect crystal, and the semilocal search for the defect's structures."]}}